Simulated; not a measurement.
{"formula": "TlBiPo2", "space_group": "R-3m", "property": "lattice thermal conductivity", "of": {"temperature_K": 300}, "method": {"name": "the phonons' Boltzmann equation with three-phonon, four-phonon and isotope scattering but none by electrons, and wave-like tunnelling between branches, on forces from r²SCAN+rVV10", "program": "The DFT code, phono3py 4.13 and FourPhonon 1.3, with our own scripts for the force constants"}, "notes": ["The crystal is taken as perfectly ordered, and any mixing of its elements on one kind of site, as in a solid solution, would usually lower the conductivity, and greatly if their masses differ widely.", "The conductivity is a mean over directions, for the perfect lattice as it is at 0 K, whether or not that survives to this temperature.", "The force constants were fitted to the forces in 108 randomly displaced supercells, without the long-range forces of Born charges, for which the crystal's gap in r²SCAN+rVV10 is too narrow.", "The strongest bonds set the cubic forces' share, which says little of a loosely held atom.", "The carriers' medians are weighted by the heat that each mode carries, and that of the free path needn't be the product of the other two. These medians follow whichever modes still carry the heat, so more scattering can raise them.", "Branches are counted from the lowest at each wavevector.", "The phonons' mesh has 3,969 wavevectors, and a listed mode's share of the heat is that of all its equivalent wavevectors together. The modes nearest Γ also stand for the longer waves that the mesh misses, so their shares, and those of the lowest frequencies, depend on the mesh. The four-phonon rates are sampled at random, so the lifetime and share of a mode that is scattered mostly that way can be far off.", "Tunnelling between branches is in the conductivity, and is left out of the shares of the heat and of the medians.", "As calculated, the crystal has no gap, or one of under 0.1 eV. Heat that electrons carry, which is most of a good metal's, is left out, and so is their scattering of phonons.", "The heat capacity and the diffusivity too are the vibrations' alone.", "Po is taken as one isotope, and the defects that radioactive decay leaves in a real crystal, which lower its conductivity, are left out.", "Wavevectors q are in the reciprocal axes of the conventional cell.", "The vibrations are calculated without spin–orbit coupling, which can shift them with such heavy atoms.", "The remaining notes are on the crystal's structure and ground state.", "Nearly all the compounds of Po from which the hull is built are copies of like elements' compounds, so a missing competing phase is likelier than usual.", "Without spin–orbit coupling, the gap in r²SCAN+rVV10 of a compound of Pb, Bi or Po can be far wider than the real one, as it is in PbTe and Bi₂Te₃."], "caution": "Some of these results are doubtful; see the notes after them.", "values": {"conductivity_W_per_m_K": 1.2, "conductivity_by_axis_W_per_m_K": {"a": 1.2, "b": 1.2, "c": 1.1}, "isotopically_pure_conductivity_W_per_m_K": 1.2, "conductivity_in_100_nm_grains_W_per_m_K": 1.1, "conductivity_by_axis_within_one_100_nm_grain_W_per_m_K": {"a": 1.1, "b": 1.1, "c": 1.0}, "frequency_below_which_heat_is_carried_in_100_nm_grains_cm-1": {"50%": 30, "90%": 69}, "percent_of_heat_by_the_lowest_three_branches_in_100_nm_grains": 71, "lattice_thermal_diffusivity_mm2_per_s": 1.1, "isochoric_heat_capacity_MJ_per_m3_K": 1.12, "heat_carriers": {"median_free_path_nm": 6.5, "median_speed_km_per_s": 1.3, "median_lifetime_ps": 4.7, "percent_of_heat_capacity_that_carries_half_the_heat": 7.1}, "frequency_below_which_heat_is_carried_cm-1": {"50%": 28, "90%": 66}, "percent_of_heat_by_frequency_cm-1": {"0 to 10": 7, "10 to 20": 22, "20 to 30": 26, "30 to 40": 20, "40 to 50": 10, "50 to 60": 4, "60 to 70": 2, "70 to 80": 3, "80 to 90": 3, "over 90": 2}, "percent_of_heat_by_branch": {"1": 28, "2": 24, "3": 22, "4": 8, "5": 5, "6": 2, "7 to 12": 11}, "modes_that_carry_the_most_heat": [{"branch": 1, "at": "q = (0, 1/21, 1/3)", "equivalent_wavevectors": 6, "frequency_cm-1": 6, "speed_km_per_s": 1.3, "lifetime_ps": 110, "percent_of_heat": 1.4}, {"branch": 3, "at": "q = (1/21, 0, 0)", "equivalent_wavevectors": 6, "frequency_cm-1": 11, "speed_km_per_s": 2.9, "lifetime_ps": 22, "percent_of_heat": 1.2}, {"branch": 3, "at": "q = (0, 0, 1/3)", "equivalent_wavevectors": 2, "frequency_cm-1": 10, "speed_km_per_s": 2.0, "lifetime_ps": 83, "percent_of_heat": 1.0}, {"branch": 1, "at": "q = (1/21, 0, 1/3)", "equivalent_wavevectors": 6, "frequency_cm-1": 6, "speed_km_per_s": 1.3, "lifetime_ps": 89, "percent_of_heat": 1.0}, {"branch": 2, "at": "q = (1/21, 1/21, 1/3)", "equivalent_wavevectors": 12, "frequency_cm-1": 11, "speed_km_per_s": 1.8, "lifetime_ps": 22, "percent_of_heat": 0.8}, {"branch": 1, "at": "q = (1/21, 0, 0)", "equivalent_wavevectors": 6, "frequency_cm-1": 6, "speed_km_per_s": 1.8, "lifetime_ps": 33, "percent_of_heat": 0.7}, {"branch": 2, "at": "q = (1/21, 0, 0)", "equivalent_wavevectors": 6, "frequency_cm-1": 6, "speed_km_per_s": 1.9, "lifetime_ps": 28, "percent_of_heat": 0.7}, {"branch": 3, "at": "q = (1/21, 1/21, 0)", "equivalent_wavevectors": 6, "frequency_cm-1": 17, "speed_km_per_s": 2.5, "lifetime_ps": 20, "percent_of_heat": 0.7}], "heat_capacity_weighted_anharmonic_linewidth_percent_of_frequency": 4.8, "cubic_forces_at_classical_thermal_displacements_percent_of_harmonic": 28, "four_phonon_percent_of_heat_carrying_phonons_scattering": 17, "tunnelling_percent_of_conductivity": 11}, "structure": {"cell": {"a": 4.625, "c": 23.704}, "sites": [["Tl", "3a", 0, 0, 0], ["Bi", "3b", 0, 0, 0.5], ["Po", "6c", 0, 0, 0.2435]], "relaxed_in": "r²SCAN+rVV10", "starting_structure": "a guess, made by putting other elements into another crystal's structure, with its cell estimated from like compounds, by learned potentials and a fit to DFT's volumes"}, "ground_state": {"method": "r²SCAN+rVV10", "program": "dft", "energy_above_hull_meV_per_atom": 0, "magnetic_order": "none"}, "notes_on_the_results": {"notes": ["The conductivity would be 20% higher without four-phonon scattering, and unchanged in the relaxation-time approximation.", "Our own correction for the longest sound waves, which phono3py's mesh samples poorly, gives 3% of the conductivity.", "The grains' walls are taken to scatter every phonon. The conductivity in grains includes 0.14 W/(m K) of tunnelling, which was calculated again with the walls' scattering added to the modes' widths. The values by axis within one grain include tunnelling.", "Tunnelling isn't calculated again for the mean values without four-phonon scattering and with one isotope of each element, but is held at 0.13 W/(m K).", "By the fitted force constants, the lowest optical mode at Γ is 42 cm⁻¹, moving the atoms mostly along c, with 64% of its kinetic energy on Tl and 35% on Po; and the lowest mode of the waves that double the cell, at q = (0, 1/2, 1), is 18 cm⁻¹, with 37% of its kinetic energy on Tl, 32% on Bi and 31% on Po. Under 40 cm⁻¹ the fit can be off by tens of cm⁻¹, and can hide a weak instability. A mode can be low because its atoms are heavy, so these shares needn't show which atom is held most loosely.", "At 300 K its phonons are strongly damped. Heat then also shifts their frequencies, which is left out, and can change the value by a third or more.", "A separate calculation of its harmonic spectrum, by frozen waves, found no imaginary mode at its own wavevectors.", "The remaining notes are on the crystal's structure and ground state.", "Spin–orbit coupling takes the ground state's density of states at the Fermi level from 0.00 to 0.04 per eV per atom."], "on_the_method": {"known_error": "In our test of r²SCAN near 300 K on 7 crystals with such strongly damped phonons, it was typically a factor of 1.4 from the measured value, and mostly too low. None of those was a metal or a magnet, or held hydrogen."}}, "run_times": {"this_property": ["Drawing of randomly displaced supercells: 1 s on 4 vCPUs (AMD EPYC).", "r²SCAN+rVV10 single point, 112 runs: from 19 s (16 atoms, 3×3×3 k-mesh) to 3.5 min (32 atoms, 18 k-points) on 16 vCPUs, summing to 1.7 h.", "phono3py and FourPhonon, phonon Boltzmann transport with three-phonon scattering and randomly sampled four-phonon processes, after a fit of force constants to given forces (4 atoms, 3,969 three-phonon q-points): 3.5 min on 16 vCPUs (AMD EPYC).", "Together these used 28 vCPU-hours."]}}